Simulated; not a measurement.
{"formula": "CsGaSnTe3", "space_group": "Cmcm", "property": "electric field gradients and quadrupole couplings", "method": {"name": "r²SCAN+rVV10", "program": "dft", "known_error": "In our tests on 74 crystals, 83 quadrupole couplings of various elements lay typically 10% from the measured ones, and within 25% four times in five, though small ones can be far off."}, "notes": ["The gradients are for atoms at rest. Vzz is the tensor's principal value of largest size. A coupling is the size of eQVzz/h, for the isotope's tabulated quadrupole moment Q (Stone, IAEA, INDC(NDS)-0833, 2021). A site's number counts its element's sites in the structure's order.", "Spin–orbit coupling is left out, which can move the gradients at and beside Sn and Te. In our tests it moved some heavy elements' by next to nothing, and Bi's in Bi₂Se₃ by over half."], "caution": "Some of these results are doubtful; see the notes after them.", "structure": {"cell": {"a": 4.457, "b": 16.678, "c": 11.849}, "sites": [["Cs", "4c", 0, 0.2616, 0.25], ["Ga", "4c", 0, 0.5475, 0.25], ["Sn", "4a", 0, 0, 0], ["Te", "4c", 0, 0.9499, 0.25], ["Te", "8f", 0, 0.3729, 0.5608]], "relaxed_in": "r²SCAN+rVV10", "starting_structure": "a calculated one from the Open Quantum Materials Database"}, "values": {"sites": {"Cs": {"Vzz_1e21_V_per_m2": 3.31, "asymmetry": 0.17, "isotope": "133Cs", "quadrupole_coupling_size_MHz": 0.274, "highest_NQR_line_MHz": 0.059}, "Ga": {"Vzz_1e21_V_per_m2": -5.28, "asymmetry": 0.4, "Vzz_axis": "along c", "isotope": "69Ga", "quadrupole_coupling_size_MHz": 21.8, "highest_NQR_line_MHz": 11.2}, "Sn": {"Vzz_1e21_V_per_m2": -1.5, "asymmetry": 0.68}, "Te1": {"Vzz_1e21_V_per_m2": 17.6, "asymmetry": 0.73}, "Te2": {"Vzz_1e21_V_per_m2": 27.7, "asymmetry": 0.12}}}, "ground_state": {"method": "r²SCAN+rVV10", "program": "dft", "energy_above_hull_meV_per_atom": 30, "magnetic_order": "none"}, "notes_on_the_results": {"notes": ["By Löwdin's projections, Ga's p orbital along the axis of Vzz holds 0.65 electrons, and the two across it 0.61 each on average. These counts move charge from anions to cations, so they compare only between sites with like neighbours, and to about 0.03 electron. In our tests an imbalance of under 0.2 electron followed the gradient poorly.", "At Cs, Sn, Te1 and Te2, a coarser mesh of k-points may change the gradient by up to a quarter, or by 0.04 × 10²¹ V/m² where it is small."]}, "run_times": {"this_property": ["r²SCAN+rVV10 single point with electric field gradients, 2 runs (12 atoms): 15 s (240 k-points) and 34 s (432 k-points) on 16 vCPUs (Intel Xeon).", "r²SCAN+rVV10 single point (12 atoms, 240 k-points): 30 s on 16 vCPUs (Intel Xeon).", "Together these used 21 vCPU-minutes."]}}